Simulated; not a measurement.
{"formula": "SrLaCuTe3", "space_group": "Pnma", "property": "effective masses", "method": {"name": "r²SCAN+rVV10 without spin–orbit coupling or phonons, as the bare bands' conductivity masses, averaged over each edge's carriers at 300 K", "program": "The DFT code and BoltzTraP2 26.3.1", "known_error": "In our tests against HSE06 with spin–orbit coupling, r²SCAN's mean masses were 8% off for the electrons of 12 semiconductors and 13% off for the holes of nine, which were mostly too light."}, "notes": ["A carrier's mass is the harmonic mean over directions.", "The distance to the next band is the least at one k-point, among the states within 0.1 eV of the edge.", "Spin–orbit coupling on its heavy atoms can change the masses markedly.", "The remaining notes are on the crystal's structure and ground state.", "r²SCAN+rVV10 puts Cu's and Ag's filled d levels too high, so such a compound's gap is typically 0.6 to 1.1 eV too narrow, and can close.", "With spin–orbit coupling a gap in r²SCAN+rVV10 is usually too narrow, so it needn't be nearer the real one than the gap without."], "caution": "The crystal's structure or ground state is in some doubt; see the notes after the results.", "values": {"electron_mass_mₑ": 0.61, "electron_masses_by_direction_mₑ": {"along b": 0.35, "along c": 0.94, "along a": 0.95}, "electron_density_of_states_mass_mₑ": 0.7, "effective_density_of_conduction_states_at_300_K_per_cm3": 1.5e+19, "conduction_bottom_at": "Γ", "distance_to_the_next_conduction_band_eV": 0.23, "hole_mass_mₑ": 0.96, "hole_masses_by_direction_mₑ": {"along c": 0.8, "along b": 0.88, "along a": 1.3}, "hole_density_of_states_mass_mₑ": 1.2, "effective_density_of_valence_states_at_300_K_per_cm3": 3.1e+19, "valence_top_at": "Γ", "distance_to_the_next_valence_band_eV": 0.0}, "structure": {"cell": {"a": 11.88, "b": 4.427, "c": 14.418}, "sites": [["Sr", "4c", 0.2165, 0.25, -0.0004], ["La", "4c", 0.4812, 0.25, 0.2375], ["Cu", "4c", 0.2639, 0.25, 0.7201], ["Te", "4c", 0.102, 0.25, 0.5962], ["Te", "4c", 0.2376, 0.25, 0.3274], ["Te", "4c", 0.4458, 0.25, 0.6129]], "relaxed_in": "r²SCAN+rVV10", "starting_structure": "a calculated one from the Open Quantum Materials Database"}, "ground_state": {"method": "r²SCAN+rVV10", "program": "dft", "energy_above_hull_meV_per_atom": 37, "magnetic_order": "none"}, "notes_on_the_results": {"notes": ["The remaining notes are on the crystal's structure and ground state.", "The ground state's band edges weren't searched for again with spin–orbit coupling, so its gap with that may be too wide."]}, "run_times": {"this_property": ["r²SCAN+rVV10 single point with band energies, 6 runs (24 atoms, 12 k-points): from 34 s (bands at 72 k-points) to 7.9 min (bands at 320 k-points) on 16 vCPUs, summing to 16 min.", "BoltzTraP2, band interpolation and Boltzmann transport (24 atoms, 12 bands, 414 irreducible k-points): 8 s on 4 vCPUs (Intel Xeon).", "Together these used 4.4 vCPU-hours."]}}